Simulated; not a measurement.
{"formula": "KSnSe3", "space_group": "P-1", "property": "refractive index and optical absorption", "method": {"name": "r²SCAN+rVV10 by independent particles, moved to HSE06's gap, without excitons, local fields, phonons or spin–orbit coupling", "program": "dft", "known_error": "In our tests on 54 crystals with direct gaps over 1.2 eV, it missed the refractive index measured below the gap by 3% on average, while Abbe numbers were about a quarter too high, and absorption near the edge was often only half the measured."}, "notes": ["Local fields, which are strong in a molecule or a molecular ion, would lower the index most along its bonds, and can halve the birefringence.", "The onsets share the error of HSE06's gap. In our tests on 150 semiconductors to which it gave 1 to 4 eV, HSE06 missed the measured gap by 0.3 eV on average, and was up to about 1 eV too narrow in ionic ones.", "Coordinates of k are in the reciprocal axes of the conventional cell."], "caution": "Some of these results are doubtful; see the notes after them.", "values": {"refractive_index_at_long_wavelengths": 2.53, "electronic_permittivity": 6.41, "refractive_index_at_589_nm": 2.87, "refractive_index_at_589_nm_by_polarisation": {"at 8° from b": 2.47, "at 22° from a": 2.89, "nearly perpendicular to the ab plane": 3.22}, "birefringence_at_long_wavelengths": 0.475, "birefringence_at_589_nm": 0.755, "abbe_number": null, "onset_of_direct_absorption_at_1_per_μm_eV": 1.97, "onset_above_band_gap_eV": 0.42, "onset_of_direct_absorption_at_10_per_μm_eV": 2.57, "direct_absorption_at_589_nm_per_μm": 2.0, "efficiency_of_an_ideal_solar_cell_0.5_μm_thick_by_direct_absorption_percent": 16.5}, "structure": {"cell": {"a": 6.936, "b": 6.68, "c": 8.222, "alpha": 115.42, "beta": 97.87, "gamma": 109.74}, "sites": [["K", "2i", 0.1173, 0.1553, 0.3533], ["Sn", "2i", 0.2982, 0.5956, 0.0742], ["Se", "2i", -0.0183, 0.534, 0.2337], ["Se", "2i", 0.3687, 0.2396, 0.0556], ["Se", "2i", 0.4247, -0.0101, 0.6207]], "relaxed_in": "r²SCAN+rVV10", "starting_structure": "a calculated one, made by putting other elements into a structure from the Materials Project or the Crystallography Open Database and relaxing it with the learned potential PET-OMat"}, "ground_state": {"method": "r²SCAN+rVV10", "program": "dft", "energy_above_hull_meV_per_atom": 24, "magnetic_order": "none"}, "notes_on_the_results": {"notes": ["Every transition is moved up by 0.56 eV, which makes the least direct gap 1.92 eV, as in HSE06. The band gap in HSE06 is 1.55 eV, and without phonons nothing is absorbed between the two.", "The transition across r²SCAN+rVV10's least direct gap, at the zone-boundary point k = (0, 0.5, −0.5), is forbidden or nearly so: its Kane energy 2|p|²/m is under 0.01 eV. The first transition at that point whose mean Kane energy is 1 eV or more lies 1.47 eV higher.", "Some polarisation reaches 1 per μm at 1.94 eV, and at 2.46 eV all of them do, a spread of 0.52 eV. The first polarisation lies at 37° from a and the last at 35° from c, 90° apart.", "Up to 9 eV, the mean ε₂, smoothed by 0.1 eV, has peaks of 6.2 at 3.9 eV and 8.1 at 6.2 eV.", "Light of 589 nm lies above the direct gap, so the index there is the real part of a complex one, which we haven't tested and which can change fast with the wavelength. The mean index rises by 0.5695 from 656 to 486 nm, for an Abbe number of 3.3, which doesn't count, since the crystal absorbs at or near those wavelengths.", "Sunlight (AM1.5G) offers 27.2 mA/cm² above the band gap of 1.55 eV, of which a film 500 nm thick on a mirror, with no reflection at its front, absorbs 14.5 by direct transitions. With only the radiative loss of a perfect absorber with that gap, a film's efficiency would be 16.5%. With so indirect a gap a real film also absorbs with a phonon's help, as silicon does, and could be far more efficient.", "The remaining notes are on the crystal's structure and ground state.", "At its size, the gap in r²SCAN+rVV10 is typically 20 to 40% too narrow, by our tests, and can be under half the real one."]}, "run_times": {"this_property": ["HSE06 single point with band energies (10 atoms, 60 k-points, bands at 8 k-points): 56 s on 32 vCPUs (Intel Xeon).", "r²SCAN+rVV10 single point with independent-particle optics (10 atoms, 64 k-points, 125 bands, k·p interpolation between the k-points): 2.0 min on 4 vCPUs (Intel Xeon).", "r²SCAN+rVV10 single point with independent-particle optics (10 atoms, 64 k-points, 1 k-point for the optics, 17 empty bands): 80 s on 4 vCPUs (Intel Xeon).", "Together these used 43 vCPU-minutes."]}}